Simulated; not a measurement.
{"formula": "Ag2PdIrF8", "space_group": "P-1", "property": "band gap and magnetic moments under pressure", "method": {"name": "r²SCAN, from cells of slightly less and more volume with the shape and atoms relaxed, at 0 K", "program": "dft", "known_error": "In our tests of r²SCAN on nine mostly stiff crystals without moments, the gap's dE/d ln V was on average 1.0 eV from the measured one and its dE/dP 7 meV per GPa, though a soft crystal's error per GPa can be many times that, and those tests say nothing of a magnet's slopes."}, "notes": ["The slopes leave out spin–orbit coupling, which can change them.", "The remaining notes are on the crystal's structure and ground state.", "The magnetic orders were compared without spin–orbit coupling, which is strong on Ir, and can change which is lowest.", "r²SCAN can choose the wrong magnetic order, or give one to a crystal that really has none."], "caution": "The crystal's structure or ground state is in some doubt; see the notes after the results.", "structure": {"cell": {"a": 4.808, "b": 5.207, "c": 7.083, "alpha": 86.31, "beta": 89.76, "gamma": 86.41}, "sites": [["Ag", "2i", 0.4461, 0.5127, 0.7468], ["Pd", "1a", 0, 0, 0], ["Ir", "1b", 0, 0, 0.5], ["F", "2i", 0.1346, 0.1339, 0.7393], ["F", "2i", 0.1124, 0.291, 0.3424], ["F", "2i", 0.3071, 0.7342, 1.0094], ["F", "2i", 0.3451, 0.7976, 0.4657]], "relaxed_in": "r²SCAN", "starting_structure": "a calculated one from the Alexandria database"}, "values": {"gap_slope_with_pressure_meV_per_GPa": null, "gap_slope_with_log_volume_eV": null, "least_direct_gap_slope_with_log_volume_eV": null, "log_moment_slope_with_log_volume": null, "hydrostatic_bulk_modulus_GPa": null}, "ground_state": {"method": "r²SCAN", "program": "dft", "energy_above_hull_meV_per_atom": 25, "band_gap_eV": 0.39, "band_gap_with_spin_orbit_eV": 0.33, "magnetic_order": "antiferromagnetic", "kind_of_order_is_decided_in_this_method": false}, "notes_on_the_results": {"notes": ["Under pressure the cell shears or folds, by up to 3.3%, so no slope is given.", "The remaining notes are on the crystal's structure and ground state.", "The magnetic order is undecided, since the lowest states are too close to rank with confidence.", "The gap depends on the order: in r²SCAN and on the same k-points, another state, with a net moment of 1.0 μB per formula unit, has a gap that is 0.13 eV narrower.", "Without a U, the gap in r²SCAN of a compound with moments on an open d shell can be several times too narrow."]}, "run_times": {"this_property": ["r²SCAN relaxation in a fixed cell, 7 runs (24 atoms, 120 k-points, spin-polarised): from 57 s (2 steps) to 2.4 min (6 steps) on 16 vCPUs (AMD EPYC), summing to 13 min."]}}